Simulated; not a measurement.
{"formula": "C8H6CaO5", "space_group": "P2_1/c", "property": "refractive index and optical absorption", "method": {"name": "r²SCAN+rVV10 by independent particles, moved to HSE06's gap, without excitons, local fields, phonons or spin–orbit coupling", "program": "dft", "known_error": "In our tests on 54 crystals with direct gaps over 1.2 eV, it missed the refractive index measured below the gap by 3% on average, while Abbe numbers were about a quarter too high, and absorption near the edge was often only half the measured."}, "notes": ["Local fields would lower the index and the absorption most for light polarised perpendicular to its layers. In our tests on four layered semiconductors, that index less the one within the layers was 0.2 to 0.6 too high, so a large birefringence may be half the real one, and a small one many times too small or of the wrong sign.", "Coordinates of k are in the reciprocal axes of the conventional cell.", "The remaining notes are on the crystal's structure and ground state.", "The gap in r²SCAN+rVV10 is typically 20 to 30% too narrow, by our tests."], "structure": {"cell": {"a": 11.066, "b": 6.631, "c": 11.756, "beta": 98.19}, "sites": [["Ca", "4e", 0.0589, 0.1179, 0.1945], ["H", "4e", 0.1607, 0.5498, 0.9126], ["H", "4e", 0.1686, 0.1854, 0.4353], ["H", "4e", 0.353, 0.0977, 0.7609], ["H", "4e", 0.4197, 0.5878, 0.4692], ["H", "4e", 0.4073, 0.2012, 0.4408], ["H", "4e", 0.4391, 0.5505, 0.7929], ["C", "4e", 0.1513, 0.6175, 0.1881], ["C", "4e", 0.1855, 0.5955, 0.5108], ["C", "4e", 0.2733, 0.6385, 0.1511], ["C", "4e", 0.292, 0.7145, 0.57], ["C", "4e", 0.3698, 0.5165, 0.1992], ["C", "4e", 0.4068, 0.6941, 0.5364], ["C", "4e", 0.4854, 0.5427, 0.1686], ["C", "4e", 0.5034, 0.6863, 0.0862], ["O", "4e", 0.085, 0.7273, 0.6889], ["O", "4e", 0.1163, 0.0512, 0.7204], ["O", "4e", 0.1148, 0.6917, 0.4365], ["O", "4e", 0.1737, 0.0869, 0.0374], ["O", "4e", 0.1755, 0.081, 0.3782]], "relaxed_in": "r²SCAN+rVV10", "starting_structure": "a measured one from the Crystallography Open Database"}, "values": {"refractive_index_at_long_wavelengths": 1.7, "electronic_permittivity": 2.89, "refractive_index_at_589_nm": 1.74, "refractive_index_at_589_nm_by_polarisation": {"nearly perpendicular to the ab plane": 1.63, "along b": 1.75, "at 8° from a": 1.82}, "birefringence_at_long_wavelengths": 0.164, "birefringence_at_589_nm": 0.189, "abbe_number": 26, "onset_of_direct_absorption_at_1_per_μm_eV": 4.87, "onset_above_band_gap_eV": 0.03, "onset_of_direct_absorption_at_10_per_μm_eV": 4.87, "direct_absorption_at_589_nm_per_μm": 0, "efficiency_of_an_ideal_solar_cell_0.5_μm_thick_by_direct_absorption_percent": 0.0}, "ground_state": {"method": "r²SCAN+rVV10", "program": "dft", "energy_above_hull_meV_per_atom": 144, "magnetic_order": "none"}, "notes_on_the_results": {"notes": ["Every transition is moved up by 0.88 eV, which makes the least direct gap 4.87 eV, as in HSE06. The band gap in HSE06 is 4.83 eV, and without phonons nothing is absorbed between the two.", "The transition across r²SCAN+rVV10's least direct gap, at a point near k = (0.09, 0.32, 0.15), is weak: its Kane energy 2|p|²/m is 0.86 eV, as a mean over polarisations. That is summed over the 2 transitions within about 0.03 eV of the lowest. The first transition at that point whose mean Kane energy is 1 eV or more lies 0.33 eV higher. But absorption is strong just above that gap, so the transition across the least direct gap doesn't describe the edge.", "Up to 12 eV, the mean ε₂, smoothed by 0.1 eV, has 5 peaks, of which the lowest in energy and the most prominent are 2.8 at 5.0 eV, 2.9 at 5.6 eV, 3.1 at 6.0 eV and 1.8 at 8.0 eV.", "The onsets share the error of HSE06's gap. In our tests on crystals other than halides to which it gave 4 to 6 eV, HSE06 missed 14 measured band gaps by 0.4 eV on average, nearly always too narrow, and 28 edges of absorption by as much, either way."]}, "run_times": {"this_property": ["HSE06 single point with band energies (80 atoms, 12 k-points, bands at 10 k-points): 53 s on 32 vCPUs (AMD EPYC).", "r²SCAN+rVV10 single point with independent-particle optics (80 atoms, 24 k-points, 12-point k-mesh for the optics, 377 bands, k·p interpolation between the k-points): 59 s on 16 vCPUs (AMD EPYC).", "r²SCAN+rVV10 single point with independent-particle optics (80 atoms, 24 k-points, 1 k-point for the optics, 143 empty bands): 56 s on 16 vCPUs (AMD EPYC).", "Together these used 59 vCPU-minutes."]}}